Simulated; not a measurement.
{"formula": "FrScPo2", "space_group": "P6_3/mmc", "property": "refractive index and optical absorption", "method": {"name": "r²SCAN with spin–orbit coupling, by independent particles, with the shift that would give HSE06's gap without the coupling, and without excitons, local fields or phonons", "program": "dft", "known_error": "In our tests it missed 15 measured gaps of compounds of Tl, Pb or Bi by 0.4 eV on average, mostly too low, and eight refractive indices were 4% too high."}, "notes": ["Each transition is smeared by 0.1 eV, which limits how well an onset is placed.", "The remaining notes are on the crystal's structure and ground state.", "Nearly all the compounds of Fr and Po from which the hull is built are copies of like elements' compounds, so a missing competing phase is likelier than usual.", "The ground state's two gaps alone don't show whether spin–orbit coupling has inverted the bands.", "Without spin–orbit coupling, the gap in r²SCAN+rVV10 of a compound of Pb, Bi or Po can be far wider than the real one, as it is in PbTe and Bi₂Te₃.", "With spin–orbit coupling a gap in r²SCAN+rVV10 is usually too narrow, unless the bands are inverted, so it needn't be nearer the real one than the gap without."], "structure": {"cell": {"a": 4.432, "c": 18.246}, "sites": [["Fr", "2c", "1/3", "2/3", 0.25], ["Sc", "2a", 0, 0, 0], ["Po", "4f", "1/3", "2/3", 0.5905]], "relaxed_in": "r²SCAN+rVV10", "starting_structure": "a guess, made by putting other elements into another crystal's structure, with its cell estimated from like compounds, by learned potentials and a fit to DFT's volumes"}, "values": {"refractive_index_at_long_wavelengths": 3.15, "electronic_permittivity": 9.95, "refractive_index_at_589_nm": 2.94, "refractive_index_at_589_nm_by_polarisation": {"across c": 2.97, "along c": 2.89}, "birefringence_at_long_wavelengths": 0.256, "birefringence_at_589_nm": 0.076, "abbe_number": null, "onset_of_direct_absorption_at_1_per_μm_eV": 0.89, "onset_above_band_gap_eV": 0.34, "onset_of_direct_absorption_at_10_per_μm_eV": 1.36, "direct_absorption_at_589_nm_per_μm": 24, "efficiency_of_an_ideal_solar_cell_0.5_μm_thick_by_direct_absorption_percent": 13.8}, "ground_state": {"method": "r²SCAN+rVV10", "program": "dft", "energy_above_hull_meV_per_atom": 0, "magnetic_order": "none"}, "notes_on_the_results": {"notes": ["Every transition is moved up by 0.23 eV, which without the coupling would make the least direct gap 1.44 eV, as in HSE06. The coupling narrows r²SCAN's least direct gap by 0.78 eV, to 0.42 eV, which the shift makes 0.66 eV. It narrows r²SCAN's band gap by 0.78 eV, and the same change turns the 1.34 eV in HSE06 into 0.55 eV.", "The polarisations' onsets lie close together: their spread, from where one reaches 1 per μm to where all do, is 0.03 eV.", "Up to 8 eV, the mean ε₂, smoothed by 0.1 eV, has peaks of 7.0 at 1.9 eV, 8.3 at 3.1 eV, 7.1 at 5.1 eV and 5.8 at 6.6 eV.", "Light of 589 nm lies above the direct gap, so the index there is the real part of a complex one, which we haven't tested and which can change fast with the wavelength. The mean index doesn't rise from 656 nm to 486, where it is 3.16 and 2.89, so it has no Abbe number.", "Sunlight (AM1.5G) offers 64.7 mA/cm² above the band gap of 0.55 eV, of which a film 500 nm thick on a mirror, with no reflection at its front, absorbs 52.7 by direct transitions. With only the radiative loss of a perfect absorber with that gap, a film's efficiency would be 13.8%.", "Without the coupling, by the same functional and shift, absorption would reach 1 per μm at 1.63 eV, which is 0.29 eV above its band gap of 1.34 eV; the spread between polarisations would be 0.09 eV; at 589 nm the absorption would be 20 per μm and the index 3.49; a film's efficiency would be 23.9%."]}, "run_times": {"this_property": ["r²SCAN single point, 2 runs (8 atoms): 16 s (50 k-points) and 27 s (162 k-points) on 4 vCPUs (Intel Xeon).", "r²SCAN single point with band energies, 2 runs (8 atoms, 98 k-points): 24 s (bands at 8 k-points) and 46 s (bands at 53 k-points) on 4 vCPUs (Intel Xeon).", "HSE06 single point (8 atoms, 72 k-points): 26 s on 16 vCPUs (Intel Xeon).", "r²SCAN+SOC single point with band energies (8 atoms, 72 k-points, with a search for the band edges over many further k-points): 91 s on 16 vCPUs (AMD EPYC).", "r²SCAN+SOC ground state and band symmetries (8 atoms, 72 k-points): 1.7 min on 16 vCPUs (Intel Xeon).", "r²SCAN+SOC single point with independent-particle optics (8 atoms, 98 k-points, 6,272-point k-mesh for the optics, 126 empty bands): 48 min on 32 vCPUs (Intel Xeon).", "r²SCAN single point with independent-particle optics (8 atoms, 98 k-points, 6,272-point k-mesh for the optics, 63 empty bands): 6.2 min on 16 vCPUs (Intel Xeon).", "r²SCAN single point with independent-particle optics (8 atoms, 128 k-points, 63 empty bands, k·p interpolation between the k-points): 14 min on 4 vCPUs (Intel Xeon).", "Together these used 29 vCPU-hours."]}}